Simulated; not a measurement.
{"formula": "SrSiO3", "space_group": "C2/c", "property": "relaxed structure and ground state", "method": {"name": "vdW-DF3-opt2", "program": "VASP 6.6.1", "in_general": "The crystal is relaxed with density functional theory in VASP, a plane-wave PAW code, using vdW-DF3-opt2, a nonlocal van der Waals functional, with spin. DFT starts from a learned potential's guess (PET-MAD or PET-OMat) where that lies near the starting structure, and from the starting structure too where the guess goes far. A few collinear magnetic orders are tried wherever a moment survives, and the relaxation keeps the starting symmetry unless such an order lowers it. All this is at 0 K, for perfectly ordered crystals, without zero-point energy, spin–orbit coupling or a Hubbard U. VASP gives the energies, forces and stresses, and our own optimiser moves the atoms and the cell, with the stress corrected for the finite cutoff."}, "values": {"volume_Å3_per_atom": 14.87, "density_g_per_cm3": 3.66, "formation_energy_eV_per_atom": -3.19, "band_gap_eV": 4.55, "least_direct_gap_eV": 4.6, "magnetic_order": "none"}, "structure": {"cell": {"a": 12.316, "b": 7.134, "c": 10.916, "beta": 111.52}, "sites": [["Sr", "4c", 0.25, 0.25, 0], ["Sr", "8f", 0.0864, 0.2418, 0.4991], ["Si", "4e", 0, 0.8338, 0.25], ["Si", "8f", 0.1249, 0.457, 0.2462], ["O", "4e", 0, 0.366, 0.25], ["O", "8f", 0.0476, 0.0639, 0.8904], ["O", "8f", 0.1081, 0.309, 0.7484], ["O", "8f", 0.127, 0.4076, 0.1035], ["O", "8f", 0.2236, 0.405, 0.3856]], "relaxed_in": "vdW-DF3-opt2", "starting_structure": "a measured one from the Crystallography Open Database", "before_relaxation": {"space_group": "C2/c", "cell": {"a": 12.333, "b": 7.146, "c": 10.885, "beta": 111.57}, "sites": [["Sr", "4c", 0.25, 0.25, 0], ["Sr", "8f", 0.0873, 0.2396, 0.4992], ["Si", "4e", 0, 0.8319, 0.25], ["Si", "8f", 0.1241, 0.4574, 0.246], ["O", "4e", 0, 0.369, 0.25], ["O", "8f", 0.0468, 0.0658, 0.8888], ["O", "8f", 0.1072, 0.3097, 0.7495], ["O", "8f", 0.1272, 0.4067, 0.1045], ["O", "8f", 0.222, 0.4059, 0.3832]]}}, "measured": ["Measured at 293 K: a = 12.333 Å, b = 7.146 Å, c = 10.885 Å and β = 111.57° (Nishi, Acta Crystallographica C, 1997; COD 2006166). The relaxed volume is the same. In the measured cell, the relaxed fractional coordinates put every atom within 0.03 Å of its measured place."], "notes_on_the_results": {"notes": ["Relaxed SrSiO₃: space group C2/c, 30 atoms in the primitive cell, 14.87 Å³ per atom, 3.66 g/cm³", "Neighbours: Sr1 and Sr2 have 8 O at 2.44 to 2.72 Å. Si1 and Si2 have 4 O at 1.60 to 1.68 Å [SiO₄ tetrahedron, angles 105 to 126°]. O1 and O3 have 2 Si at 1.68 Å (135° apart) and 2 Sr at 2.68 to 2.69 Å. O2, O4 and O5 have 1 Si at 1.60 to 1.61 Å and 3 Sr at 2.44 to 2.72 Å. The shortest Si–Si distance is 3.10 Å and Sr–Si 3.33 Å.", "Formation energy: −3.190 eV per atom, from fcc Sr (space group Fm-3m), Si (space group Fd-3m) and O₂ molecules.", "Magnetism: no moments survive from a start with parallel spins.", "Band gap (vdW-DF3-opt2): 4.55 eV, indirect, from a point near k = (0.09, 0, 0.29) to Γ. At their nearest, the two edges' k-points lie 0.20 Å⁻¹ apart. The least direct gap is 4.60 eV, at Γ. Here k is in the reciprocal axes of the conventional cell."]}, "run_times": {"this_calculation": ["VASP, vdW-DF3-opt2 single point, 2 runs (30 atoms): 2.7 min (15 k-points, spin-polarised, light settings) and 3.0 min (63 k-points) on 32 vCPUs (Intel Xeon).", "The learned potential PET-OMat, finite-difference Hessian to precondition DFT's relaxation (30 atoms): 11 s on 4 vCPUs (AMD EPYC).", "VASP, vdW-DF3-opt2 relaxation (30 atoms, 15 k-points, 3 steps): 3.6 min on 32 vCPUs (AMD EPYC).", "VASP, vdW-DF3-opt2 single point with band energies (30 atoms, 24 k-points, bands at 79 k-points): 8.8 min on 32 vCPUs (AMD EPYC).", "Together these used 9.6 vCPU-hours."]}}